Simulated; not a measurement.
{"material": "amorphous Hf₀.₇Ge₀.₃O₂ on monolayer MoSe₂", "family": "amorphous insulators on monolayer channels", "design": {"channel": "MoSe2", "host": "Hf", "guest": "Ge", "share": 0.3, "nitrogen": 0}, "what": "one periodic stack of amorphous Hf₀.₇Ge₀.₃O₂ and monolayer MoSe₂, with two interfaces", "formula": "Hf28Mo12Ge12H8O84Se24", "method": "A stack is periodic, with one perfect trigonal prismatic sheet of 12 formula units between the two faces of a film of the insulator. The film was melted and quenched alone by the learned potential PET-MAD, with every mass set to 25 u, and four hydrogens on each face, which extra anions balance (two H₂O in an oxide). Restraints kept it within 21 Å, the anions apart, and each hydrogen on an anion near its face. That potential, with D3's dispersion, laid the sheet on the film and set the stack's height. Then r²SCAN+rVV10 relaxed its atoms for up to about eight steps at Γ, and r²SCAN at one other k-point lined up the sheet and the film's middle by the potentials at their atoms. The insulator's edges are medians over 6 cells of the glass alone, which PET-MAD quenched and r²SCAN relaxed. They are from PBE0 with 1/ε∞ of exact exchange, in one snapshot of PET-MAD's zero-point and 300 K vibrations. The sheet is cut from the 2H crystal, as r²SCAN+rVV10 relaxes that. Its edges are the free sheet's in HSE06, each moved as spin–orbit coupling moves r²SCAN's. The code is our DFT code, but for the crystal, the spin–orbit shifts and the glass's ε∞, which are VASP's.", "check_against_measurements": {"summary": "This method failed its check, against 20 barriers for holes by photoemission on MoS₂ and WS₂ of one or more layers. A change of insulator was 1.31 eV off (root mean square), where 0.5 was allowed and predicting no change gives 1.28. The values were 1.0 eV off, and the worst, one each of TiO₂ and ZnO, 2.5 eV. Three changes of channel on silica were 0.95 eV off, against 0.57. Six conduction edges by internal photoemission were from 0.4 eV too low to 1.4 eV too high. These figures are from before hydrogen was tethered to the anions in the melt. The channel's gap, which the barrier for electrons subtracts, is unchecked, as are the density, the permittivity and the bonds.", "properties": {}}, "caveats": ["The barriers rest on the dipoles of the film's faces, which the potential and the assumed amount of hydrogen set, and the standard errors leave that out. The potential feels no long-range field, and nothing keeps a film unpolarised. So a stack's barriers are for the film's middle, between faces whose own can differ by 2 eV. An insulator that is grown on a sheet may meet it quite differently, and its screening of the sheet's gap isn't included.", "A stack has a gap if r²SCAN gives it over 0.3 eV at its one k-point. The others are averaged in, and the mean is unsound if they are the majority.", "By our own rule, a cell is partly crystallised if its cations' strongest Bragg peak is over half a perfect crystal's. Glassy ones have 0.15 to 0.4 of it, and some lie between.", "The hybrid's gaps of these glasses can miss those of real films by about 2 eV either way. Silica's is 9.9 eV against a measured 8.9 (Afanas'ev and Stesmans, 2000).", "The quick quench leaves defects in some films, such as molecules of water, or silicon with under four anions."], "this_stack": {"electron_barrier_ev": 1.594, "hole_barrier_ev": 2.671, "r2scan_gap_at_one_k_point_ev": 2.0}, "mean_of_all_stacks": {"electron_barrier_ev": 1.415, "hole_barrier_ev": 2.844, "percent_with_a_gap": 100.0}, "partly_crystallised": false, "strongest_bragg_peak_of_the_cations": 0.345, "closest_pair_across_without_hydrogen": {"atoms": "Se–O", "angstrom": 3.16}, "hydrogens_on_no_anion": 0, "oxygens_with_two_or_more_hydrogens": 1, "quench_ps": 15.0, "structure_from_learned_potential": {"lattice_angstrom": [[11.46, 0.0, 0.0], [-5.73, 9.924, 0.0], [0.0, 0.0, 24.523]], "sites_fractional": [["Mo", 0.1407, 0.6629, 0.0655], ["Se", 0.8091, 0.3307, 0.9986], ["Se", 0.8087, 0.3315, 0.1331], ["Mo", 0.3071, 0.9966, 0.0641], ["Se", 0.9752, 0.664, 0.9979], ["Se", 0.9747, 0.6641, 0.1332], ["Mo", 0.1424, 0.1638, 0.0653], ["Se", 0.809, 0.8318, 0.9983], ["Se", 0.8091, 0.8303, 0.1332], ["Mo", 0.3091, 0.4976, 0.0655], ["Se", 0.9753, 0.164, 0.9983], ["Se", 0.9775, 0.1648, 0.1336], ["Mo", 0.4755, 0.8303, 0.0654], ["Se", 0.1418, 0.4967, 0.9983], ["Se", 0.1426, 0.4976, 0.1331], ["Mo", 0.4751, 0.331, 0.0644], ["Se", 0.1409, 0.9968, 0.997], ["Se", 0.1425, 0.9973, 0.1323], ["Mo", 0.6419, 0.6647, 0.0654], ["Se", 0.3084, 0.331, 0.9974], ["Se", 0.3093, 0.3308, 0.1326], ["Mo", 0.8103, 0.998, 0.0665], ["Se", 0.4753, 0.6643, 0.9979], ["Se", 0.4753, 0.6641, 0.1331], ["Mo", 0.6415, 0.1644, 0.0657], ["Se", 0.3083, 0.8291, 0.9977], ["Se", 0.3072, 0.8302, 0.1314], ["Mo", 0.8085, 0.498, 0.0656], ["Se", 0.4761, 0.1636, 0.9971], ["Se", 0.4716, 0.1637, 0.131], ["Mo", 0.9756, 0.8309, 0.0654], ["Se", 0.643, 0.4987, 0.9976], ["Se", 0.6407, 0.4973, 0.1323], ["Mo", 0.9758, 0.3303, 0.0662], ["Se", 0.6445, 0.999, 0.9994], ["Se", 0.6415, 0.9972, 0.1333], ["Ge", 0.859, 0.5344, 0.2968], ["O", 0.1312, 0.3826, 0.4808], ["O", 0.5467, 0.0897, 0.8017], ["O", 0.8076, 0.2975, 0.539], ["Ge", 0.0873, 0.1102, 0.7175], ["O", 0.381, 0.52, 0.7194], ["Hf", 0.7788, 0.893, 0.7703], ["O", 0.2949, 0.626, 0.4791], ["O", 0.6879, 0.1669, 0.432], ["Hf", 0.8622, 0.4984, 0.5252], ["O", 0.1561, 0.3959, 0.2805], ["Hf", 0.0314, 0.1073, 0.5722], ["O", 0.4826, 0.5562, 0.526], ["O", 0.1451, 0.2053, 0.3522], ["O", 0.2303, 0.2177, 0.561], ["Hf", 0.905, 0.812, 0.5163], ["O", 0.8685, 0.6583, 0.6814], ["O", 0.4245, 0.2665, 0.7751], ["O", 0.8991, 0.4215, 0.4507], ["O", 0.9488, 0.1, 0.495], ["Ge", 0.2502, 0.4884, 0.4323], ["Hf", 0.2916, 0.8608, 0.3285], ["O", 0.7144, 0.9619, 0.8292], ["O", 0.3403, 0.6896, 0.8053], ["O", 0.8301, 0.5276, 0.368], ["O", 0.7032, 0.271, 0.3373], ["O", 0.5227, 0.6931, 0.4373], ["O", 0.7528, 0.9498, 0.3903], ["O", 0.1656, 0.8376, 0.6028], ["Ge", 0.5999, 0.2843, 0.2861], ["Ge", 0.1228, 0.0028, 0.2981], ["Hf", 0.3527, 0.0739, 0.7851], ["O", 0.4757, 0.8502, 0.8937], ["O", 0.6321, 0.5721, 0.7457], ["O", 0.3538, 0.428, 0.4089], ["O", 0.9328, 0.0624, 0.7453], ["O", 0.2643, 0.036, 0.3396], ["O", 0.7121, 0.6626, 0.4026], ["O", 0.3441, 0.7483, 0.566], ["O", 0.1309, 0.7506, 0.7115], ["O", 0.9071, 0.7033, 0.294], ["O", 0.9888, 0.9369, 0.3453], ["O", 0.9666, 0.6991, 0.4641], ["Hf", 0.5174, 0.893, 0.8166], ["O", 0.5552, 0.5562, 0.6383], ["Hf", 0.4681, 0.3974, 0.7174], ["O", 0.8215, 0.6377, 0.5608], ["O", 0.5833, 0.3653, 0.5814], ["Hf", 0.5105, 0.1986, 0.635], ["O", 0.1876, 0.1295, 0.438], ["Hf", 0.1524, 0.7049, 0.4485], ["O", 0.1056, 0.1152, 0.2532], ["O", 0.025, 0.302, 0.57], ["O", 0.1239, 0.5515, 0.6299], ["Ge", 0.6989, 0.8021, 0.4281], ["O", 0.7182, 0.8052, 0.5014], ["O", 0.2579, 0.8816, 0.4916], ["O", 0.8593, 0.4622, 0.6177], ["O", 0.293, 0.0506, 0.8601], ["Ge", 0.266, 0.7258, 0.7432], ["Hf", 0.5408, 0.5019, 0.4536], ["O", 0.7006, 0.469, 0.4771], ["O", 0.3314, 0.8197, 0.4035], ["O", 0.5424, 0.3695, 0.3961], ["O", 0.8733, 0.5248, 0.7627], ["O", 0.0827, 0.0402, 0.6514], ["Hf", 0.9252, 0.2672, 0.4843], ["Ge", 0.7583, 0.909, 0.6213], ["O", 0.5998, 0.1643, 0.2399], ["Hf", 0.9804, 0.5455, 0.6925], ["O", 0.5429, 0.926, 0.493], ["Hf", 0.5192, 0.698, 0.6843], ["O", 0.7377, 0.8363, 0.6854], ["Hf", 0.9179, 0.7403, 0.3813], ["O", 0.6236, 0.3696, 0.6855], ["O", 0.4066, 0.1213, 0.4347], ["O", 0.6575, 0.16, 0.6394], ["O", 0.0871, 0.979, 0.5292], ["O", 0.4197, 0.3195, 0.4973], ["O", 0.1374, 0.8717, 0.2646], ["O", 0.3633, 0.7291, 0.6857], ["O", 0.2925, 0.4701, 0.6091], ["O", 0.3958, 0.0599, 0.565], ["O", 0.5725, 0.8029, 0.7552], ["Ge", 0.3018, 0.8762, 0.5614], ["O", 0.9263, 0.2059, 0.4042], ["Hf", 0.4119, 0.3918, 0.578], ["O", 0.9754, 0.4804, 0.2859], ["Hf", 0.7455, 0.1128, 0.3575], ["Hf", 0.5049, 0.7497, 0.5203], ["Hf", 0.2867, 0.1158, 0.5043], ["O", 0.882, 0.8962, 0.5855], ["O", 0.4447, 0.26, 0.3022], ["O", 0.1565, 0.5284, 0.3848], ["Ge", 0.8049, 0.6284, 0.7519], ["O", 0.5331, 0.9981, 0.3533], ["Hf", 0.1816, 0.5203, 0.5587], ["O", 0.3819, 0.283, 0.6501], ["Hf", 0.4847, 0.9985, 0.4338], ["Ge", 0.0626, 0.2207, 0.2935], ["O", 0.3423, 0.8871, 0.7757], ["Hf", 0.9996, 0.0749, 0.4124], ["Hf", 0.7163, 0.3598, 0.4149], ["O", 0.1396, 0.5488, 0.7404], ["O", 0.0677, 0.5901, 0.5222], ["O", 0.5892, 0.8087, 0.6017], ["O", 0.7155, 0.4406, 0.2567], ["Hf", 0.8477, 0.2672, 0.62], ["O", 0.177, 0.2821, 0.7137], ["Hf", 0.3489, 0.2276, 0.3792], ["O", 0.8886, 0.1526, 0.2982], ["O", 0.8536, 0.0854, 0.6176], ["O", 0.9631, 0.3522, 0.6859], ["O", 0.249, 0.6869, 0.2928], ["Ge", 0.1352, 0.5235, 0.3112], ["O", 0.857, 0.7774, 0.7882], ["O", 0.9109, 0.8781, 0.4371], ["O", 0.4037, 0.9324, 0.2539], ["Hf", 0.1899, 0.4504, 0.6838], ["O", 0.1654, 0.0245, 0.748], ["O", 0.3663, 0.0451, 0.6837], ["O", 0.104, 0.7557, 0.3735], ["Hf", 0.7145, 0.528, 0.6302], ["Hf", 0.1743, 0.9245, 0.6733], ["H", 0.6624, 0.2073, 0.21], ["H", 0.3558, 0.8904, 0.2203], ["H", 0.4846, 0.0216, 0.2449], ["H", 0.0416, 0.7911, 0.2689], ["H", 0.3471, 0.6098, 0.8002], ["H", 0.554, 0.8854, 0.9167], ["H", 0.2897, 0.1142, 0.8845], ["H", 0.6286, 0.1717, 0.8101]]}, "structure_after_r2scan": {"lattice_angstrom": [[11.46, 0.0, 0.0], [-5.73, 9.924, 0.0], [0.0, 0.0, 24.523]], "sites_fractional": [["Mo", 0.1194, 0.6645, 0.0666], ["Se", 0.7878, 0.3327, 0.9996], ["Se", 0.7887, 0.3333, 0.1344], ["Mo", 0.2872, 0.9989, 0.0659], ["Se", 0.9533, 0.6652, 0.9989], ["Se", 0.954, 0.6656, 0.1351], ["Mo", 0.1211, 0.1659, 0.0671], ["Se", 0.7875, 0.8328, 0.9994], ["Se", 0.7886, 0.8319, 0.1354], ["Mo", 0.2875, 0.4991, 0.067], ["Se", 0.9544, 0.1654, 0.9994], ["Se", 0.956, 0.1664, 0.1356], ["Mo", 0.454, 0.8314, 0.0666], ["Se", 0.1205, 0.4983, 0.9991], ["Se", 0.1211, 0.4992, 0.1349], ["Mo", 0.454, 0.3329, 0.0666], ["Se", 0.1203, 0.9991, 0.9988], ["Se", 0.1214, 0.9986, 0.1341], ["Mo", 0.6208, 0.666, 0.0673], ["Se", 0.2874, 0.3324, 0.999], ["Se", 0.2878, 0.3327, 0.1349], ["Mo", 0.7896, 0.9995, 0.0678], ["Se", 0.4542, 0.6649, 0.9992], ["Se", 0.4537, 0.6656, 0.135], ["Mo", 0.6203, 0.1664, 0.0672], ["Se", 0.2872, 0.8312, 0.9984], ["Se", 0.2862, 0.8315, 0.133], ["Mo", 0.7872, 0.4997, 0.0672], ["Se", 0.4546, 0.1663, 0.9985], ["Se", 0.4516, 0.1656, 0.134], ["Mo", 0.9542, 0.8319, 0.0669], ["Se", 0.6212, 0.5, 0.9991], ["Se", 0.62, 0.4989, 0.1348], ["Mo", 0.9549, 0.3319, 0.0672], ["Se", 0.6237, 0.001, 0.0008], ["Se", 0.6207, 0.9981, 0.1345], ["Ge", 0.8643, 0.5348, 0.2964], ["O", 0.1329, 0.3799, 0.4793], ["O", 0.5488, 0.0906, 0.8082], ["O", 0.8145, 0.2984, 0.5385], ["Ge", 0.0921, 0.1101, 0.7163], ["O", 0.3891, 0.5185, 0.719], ["Hf", 0.7835, 0.8939, 0.7702], ["O", 0.3013, 0.6237, 0.4788], ["O", 0.6978, 0.1682, 0.432], ["Hf", 0.8695, 0.4995, 0.5245], ["O", 0.1634, 0.3978, 0.2806], ["Hf", 0.0382, 0.1085, 0.5712], ["O", 0.4912, 0.5571, 0.5254], ["O", 0.152, 0.2072, 0.3526], ["O", 0.2371, 0.2194, 0.5601], ["Hf", 0.9124, 0.8121, 0.5159], ["O", 0.8768, 0.6606, 0.6811], ["O", 0.4317, 0.2643, 0.7735], ["O", 0.9055, 0.4225, 0.4499], ["O", 0.9549, 0.1001, 0.4938], ["Ge", 0.2543, 0.4863, 0.4318], ["Hf", 0.2993, 0.8616, 0.3289], ["O", 0.7204, 0.9648, 0.8285], ["O", 0.3434, 0.6927, 0.8056], ["O", 0.8354, 0.5276, 0.3678], ["O", 0.709, 0.271, 0.3373], ["O", 0.5296, 0.6936, 0.4365], ["O", 0.761, 0.9508, 0.3897], ["O", 0.171, 0.8386, 0.6019], ["Ge", 0.6058, 0.2837, 0.2857], ["Ge", 0.1307, 0.0039, 0.2973], ["Hf", 0.3585, 0.0721, 0.7838], ["O", 0.4793, 0.8434, 0.8933], ["O", 0.6404, 0.5749, 0.7437], ["O", 0.3598, 0.4277, 0.4093], ["O", 0.9384, 0.0629, 0.7446], ["O", 0.2706, 0.0359, 0.3397], ["O", 0.7199, 0.6634, 0.402], ["O", 0.3512, 0.7498, 0.5654], ["O", 0.139, 0.751, 0.7107], ["O", 0.9137, 0.7039, 0.2938], ["O", 0.9971, 0.9379, 0.3448], ["O", 0.9734, 0.6985, 0.4637], ["Hf", 0.5239, 0.8939, 0.817], ["O", 0.5625, 0.5558, 0.6374], ["Hf", 0.4759, 0.3966, 0.7167], ["O", 0.8302, 0.6387, 0.5608], ["O", 0.5917, 0.3655, 0.5809], ["Hf", 0.5183, 0.1985, 0.6344], ["O", 0.1946, 0.1286, 0.4377], ["Hf", 0.1591, 0.7036, 0.448], ["O", 0.1151, 0.1183, 0.2534], ["O", 0.0321, 0.3019, 0.5702], ["O", 0.1291, 0.5499, 0.6294], ["Ge", 0.7057, 0.8023, 0.4273], ["O", 0.7251, 0.8029, 0.5005], ["O", 0.2645, 0.881, 0.4912], ["O", 0.8659, 0.4626, 0.6178], ["O", 0.2836, 0.0385, 0.8563], ["Ge", 0.2741, 0.7266, 0.7417], ["Hf", 0.5491, 0.5041, 0.453], ["O", 0.7079, 0.4708, 0.4766], ["O", 0.3394, 0.8208, 0.4037], ["O", 0.5487, 0.3705, 0.3957], ["O", 0.8811, 0.5278, 0.7631], ["O", 0.0875, 0.0406, 0.6501], ["Hf", 0.9265, 0.2644, 0.4822], ["Ge", 0.7652, 0.9097, 0.6211], ["O", 0.6056, 0.1616, 0.241], ["Hf", 0.9869, 0.5445, 0.6928], ["O", 0.5527, 0.9259, 0.4921], ["Hf", 0.5274, 0.6967, 0.6843], ["O", 0.7462, 0.8374, 0.6851], ["Hf", 0.9254, 0.7411, 0.3808], ["O", 0.6308, 0.3694, 0.685], ["O", 0.4147, 0.1218, 0.4346], ["O", 0.6657, 0.1607, 0.6394], ["O", 0.0942, 0.98, 0.5287], ["O", 0.4282, 0.3194, 0.4972], ["O", 0.1441, 0.8731, 0.2637], ["O", 0.3674, 0.7211, 0.6844], ["O", 0.3007, 0.4716, 0.6083], ["O", 0.4036, 0.0604, 0.5645], ["O", 0.5781, 0.8027, 0.7549], ["Ge", 0.3081, 0.8765, 0.5611], ["O", 0.9328, 0.2064, 0.4027], ["Hf", 0.4204, 0.3925, 0.5773], ["O", 0.9789, 0.4783, 0.2864], ["Hf", 0.7528, 0.1128, 0.3563], ["Hf", 0.5112, 0.7492, 0.5202], ["Hf", 0.2932, 0.1164, 0.5039], ["O", 0.8878, 0.8971, 0.5842], ["O", 0.4506, 0.2582, 0.3025], ["O", 0.1621, 0.5295, 0.3847], ["Ge", 0.8135, 0.632, 0.7516], ["O", 0.5405, 0.9987, 0.3536], ["Hf", 0.1852, 0.5166, 0.5586], ["O", 0.3896, 0.2829, 0.6492], ["Hf", 0.493, 0.9992, 0.4338], ["Ge", 0.0709, 0.2228, 0.2933], ["O", 0.3589, 0.892, 0.77], ["Hf", 0.0067, 0.075, 0.412], ["Hf", 0.7219, 0.3602, 0.4146], ["O", 0.1466, 0.5491, 0.7399], ["O", 0.0746, 0.5897, 0.522], ["O", 0.5964, 0.8082, 0.6013], ["O", 0.7198, 0.4409, 0.2569], ["Hf", 0.8556, 0.2686, 0.6196], ["O", 0.1827, 0.2818, 0.7113], ["Hf", 0.3557, 0.2281, 0.3793], ["O", 0.8965, 0.1526, 0.2976], ["O", 0.8596, 0.086, 0.6164], ["O", 0.969, 0.3527, 0.6859], ["O", 0.2524, 0.6873, 0.293], ["Ge", 0.1398, 0.5239, 0.3109], ["O", 0.8636, 0.7794, 0.7884], ["O", 0.9188, 0.8783, 0.4367], ["O", 0.4094, 0.9307, 0.2539], ["Hf", 0.1996, 0.4532, 0.6833], ["O", 0.1697, 0.024, 0.747], ["O", 0.3703, 0.0451, 0.6824], ["O", 0.1114, 0.7559, 0.3736], ["Hf", 0.7226, 0.5287, 0.63], ["Hf", 0.1784, 0.9241, 0.6724], ["H", 0.6685, 0.2026, 0.2111], ["H", 0.357, 0.8916, 0.2209], ["H", 0.4905, 0.0202, 0.2452], ["H", 0.0489, 0.7923, 0.2673], ["H", 0.3433, 0.6086, 0.8045], ["H", 0.5549, 0.8893, 0.9177], ["H", 0.2095, 0.0409, 0.8736], ["H", 0.6302, 0.1721, 0.8178]]}, "definitions": "The barrier for holes is the channel's valence edge less the insulator's, and that for electrons is the insulator's conduction edge less the channel's. By our own rule, the glass's valence edge passes over one filled level for every 20 anions, which in oxides usually puts it 0.2 to 0.7 eV under the highest, and with nitrogen can put it further. Its conduction edge passes over up to as many empty levels that are spread over fewer than ten atoms.", "run_times": ["r²SCAN and HSE06 on the channel in our DFT code, 2 runs (3 to 12 atoms): 10 to 58 s each on 16 vCPUs (AMD EPYC).", "melt, quench and vibrations of the glass with PET-MAD, 6 runs (102 atoms): 838 to 933 s each on 4 vCPUs (Intel Xeon).", "r²SCAN relaxation of the glass in our DFT code, 6 runs (102 atoms): 213 to 309 s each on 16 vCPUs (AMD EPYC).", "levels of the glass in our DFT code, once with HSE06 and twice with dielectric-dependent PBE0, 6 runs (102 atoms): 456 to 827 s each on 16 vCPUs (AMD EPYC, Intel Xeon).", "melt and quench of the film with PET-MAD, 16 runs (132 atoms): 987 to 2,175 s each on 4 vCPUs (AMD EPYC, Intel Xeon).", "relaxation of the sheet on the film with PET-MAD and D3, 16 runs (168 atoms): 378 to 940 s each on 4 vCPUs (AMD EPYC, Intel Xeon).", "r²SCAN+rVV10 relaxation of the stack in our DFT code, 16 runs (168 atoms): 111 to 201 s each on 16 vCPUs (AMD EPYC)."]}